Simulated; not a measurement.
{"formula": "Na2NpTaN4", "space_group": "P2/m", "property": "relaxed structure and formation energy", "method": {"name": "r²SCAN", "program": "dft", "known_error": "On compounds of Pa to Cm in our tests, with or without rVV10, it missed over 50 measured formation enthalpies by 0.07 to 0.08 eV per atom and 147 volumes by 2.2% on average."}, "notes": ["A learned potential took the relaxation's first steps, and DFT finished it. No distortion of lower symmetry was looked for, except any that an order of spins or orbitals brings, so the crystal may be unstable against one.", "The values with spin–orbit coupling rest on a further run, with no atom moved and the spins started along c. All the others leave it out. With Pa to Cm we haven't tested the coupling's effect on the formation energy against measurement, and it can differ much between functionals and between programs.", "The hull is built from a list of measured and predicted phases of these elements, in the same method. Most of those were relaxed by a learned potential and then loosely by DFT, which in a few left the potential's cell as it was.", "In our tests the cohesive energies of 22 transition metals missed by 0.4 eV per atom on average, and a compound carries its elements' errors in proportion.", "In our tests the cohesive energies of Th to Cm missed by up to 1 eV per atom.", "A label such as Na1 counts that element's sites, in the structure's order.", "The formation energy is relative to bcc Na, α-Np, bcc Ta and N₂ molecules.", "Our list of phases has no other structure of this formula, so none was compared.", "A partly filled 5f shell has several states in r²SCAN, and a calculation can end in one that is up to 0.1 eV per atom above the lowest, with another gap and another ranking of the magnetic orders.", "The moments on neptunium are the spins alone, without the orbital moment, which opposes the spin and is usually as large or larger. The real moments on neptunium, and their order, may be quite different, or they may vanish.", "Neptunium has no stable isotope, so this crystal is radioactive.", "r²SCAN can choose the wrong magnetic order, or give one to a crystal that really has none."], "structure": {"cell": {"a": 5.693, "b": 3.286, "c": 5.933, "beta": 107.67}, "sites": [["Na", "1a", 0, 0, 0], ["Na", "1e", 0.5, 0.5, 0], ["Np", "1f", 0, 0.5, 0.5], ["Ta", "1g", 0.5, 0, 0.5], ["N", "2m", 0.2519, 0, 0.6937], ["N", "2n", 0.278, 0.5, 0.3123]], "relaxed_in": "r²SCAN", "before_relaxation": {"source": "a calculated one from the Alexandria database", "space_group": "P2/m", "cell": {"a": 5.689, "b": 3.299, "c": 5.997, "beta": 107.89}, "sites": [["Na", "1a", 0, 0, 0], ["Na", "1e", 0.5, 0.5, 0], ["Np", "1f", 0, 0.5, 0.5], ["Ta", "1g", 0.5, 0, 0.5], ["N", "2m", 0.2443, 0, 0.691], ["N", "2n", 0.2776, 0.5, 0.3122]]}}, "values": {"formation_energy_eV_per_atom": -1.097, "energy_above_hull_meV_per_atom": null, "cohesive_energy_eV_per_atom": 5.3, "band_gap_eV": 0.48, "gap_is_direct": false, "least_direct_gap_eV": 0.7, "density_g_per_cm3": 8.17, "volume_Å3_per_atom": 13.22, "magnetic_order": "antiferromagnetic", "kind_of_order_is_decided_in_this_method": true, "net_moment_μB_per_formula_unit": 0.0, "formation_energy_with_spin_orbit_eV_per_atom": -1.116, "band_gap_with_spin_orbit_eV": 0.44, "dimensions_of_bonding": 3, "is_polar": false, "nearest_neighbours_Å": {"Ta–N": 2.07, "Np–N": 2.19, "Na–N": 2.54}, "neighbours": {"Na1": "6 N (4 at 2.62 and 2 at 2.63 Å) [NaN₆ octahedron, angles 78 to 102°]", "Na2": "6 N at 2.54 Å [NaN₆ octahedron, angles 77 to 103°]", "Np": "6 N (2 at 2.19 and 4 at 2.25 Å), 2 Np at 3.29 Å and 4 Ta at 3.29 Å [NpN₆ octahedron, angles 79 to 101°]", "Ta": "6 N (2 at 2.07 and 4 at 2.16 Å), 2 Ta at 3.29 Å and 4 Np at 3.29 Å [TaN₆ octahedron, angles 81 to 99°]", "N1": "1 Ta at 2.07 Å, 2 Np at 2.25 Å and 3 Na (2 at 2.54 and 1 at 2.63 Å)", "N2": "2 Ta at 2.16 Å, 1 Np at 2.19 Å and 3 Na (1 at 2.54 and 2 at 2.62 Å)"}, "shortest_distances_of_other_pairs_Å": {"Na–Na": 3.29, "Na–Np": 3.39, "Na–Ta": 3.39}, "lowest_mixture_of_other_formulas": null, "energy_above_that_mixture_meV_per_atom": null}, "notes_on_the_results": {"notes": ["Through its 6 N, Na1 shares edges with 6 Na, 4 Np and 2 Ta, and corners with 6 Ta. Through its 6 N, Na2 shares edges with 6 Na, 2 Np and 4 Ta, and corners with 6 Np. Through its 6 N, Np shares edges with 6 Na, 2 Np and 4 Ta, and corners with 6 Na. Through its 6 N, Ta shares edges with 6 Na, 4 Np and 2 Ta, and corners with 6 Na.", "Its gap is called direct or indirect in the zone of the magnetic cell, which is twice as large as the crystal's primitive cell and folds its bands. r²SCAN puts the filled 5f levels of neptunium too high and the empty ones too low, so the real gap may be much wider than r²SCAN's.", "Spin–orbit coupling changes the gap by at most a third, and on average narrows the direct gaps by under a third of the least one, so the bands are taken not to be inverted by it.", "A run with spin–orbit coupling can settle in several states, so it was started both afresh and from the saved density of a run without the coupling. The start from the density gives the values with the coupling, since it ended 61 meV per Np atom below the fresh start, which had no gap, or one under 0.05 eV. These starts can't rule out a still lower state. Each run that read the density was on the DFT code, and its time includes a repeat of the run that saved it."]}, "run_times": {"relaxation_and_ground_state": ["The learned potential PET-OMat, first guess at the structure, which DFT may not use (8 atoms): 7 s on 4 vCPUs (Intel Xeon).", "r²SCAN single point, 8 runs (8 atoms): from 19 s (300 k-points, light settings) to 93 s (324 k-points, spin-polarised, light settings) on 4 vCPUs (Intel Xeon), summing to 6.9 min.", "r²SCAN single point, 23 runs (spin-polarised): from 9 s (8 atoms, 96 k-points) to 3.0 min (16 atoms, 162 k-points, light settings) on 16 vCPUs, summing to 20 min.", "r²SCAN relaxation, 5 runs (spin-polarised): from 99 s (16 atoms, 96 k-points, 7 steps) to 4.8 min (32 atoms, 48 k-points, 8 steps) on 16 vCPUs, summing to 13 min.", "r²SCAN single point with band energies, 3 runs (16 atoms, spin-polarised): from 25 s (60 k-points, bands at 14 k-points) to 67 s (224 k-points, bands at 156 k-points) on 16 vCPUs (Intel Xeon), summing to 2.5 min.", "r²SCAN+SOC single point with band energies (16 atoms, 60 k-points, bands at 14 k-points): 86 s on 16 vCPUs (AMD EPYC).", "r²SCAN+SOC single point with band energies, 2 runs (16 atoms, 60 k-points): 12 min (bands at 14 k-points) and 28 min (with a search for the band edges over many further k-points) on 4 vCPUs (Intel Xeon).", "Together these used 13 vCPU-hours."]}}